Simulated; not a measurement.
{"formula": "LaAcO2Te", "space_group": "I4mm", "property": "elastic stiffness", "method": {"name": "r²SCAN, from the stresses under strains of about 1% with the atoms relaxed, at 0 K", "program": "dft", "known_error": "In our tests of r²SCAN on semiconductors and insulators without moments, the bulk modulus was typically 6% from the measured one (167 crystals), and the shear modulus 4%, mostly too high (57)."}, "notes": ["The constants are the independent ones, in Voigt's notation, with x along a and y in the plane of a and b.", "The first three moduli are a polycrystal's, as Hill's means of Reuss's and Voigt's bounds, and they give the sound speeds and the Debye temperature. The hydrostatic bulk modulus is a single crystal's, in the limit of zero pressure. The minimum conductivity is Cahill's estimate of what vibrations alone would carry in the same solid fully disordered, at high temperature, and isn't the crystal's.", "An elastically stable crystal can still have unstable vibrations.", "The values leave out spin–orbit coupling.", "The remaining notes are on the crystal's structure and ground state.", "The gap in r²SCAN is typically 20 to 30% too narrow, by our tests.", "With spin–orbit coupling a gap in r²SCAN is usually too narrow, so it needn't be nearer the real one than the gap without."], "values": {"bulk_modulus_GPa": 68.4, "shear_modulus_GPa": 33.7, "young_modulus_GPa": 86.9, "poisson_ratio": 0.29, "elastically_stable": true, "elastic_constants_GPa": {"C11": 148, "C12": 36.9, "C13": 38.6, "C33": 100, "C44": 20.5, "C66": 48.9}, "density_g_per_cm3": 7.4, "hydrostatic_bulk_modulus_GPa": 67.4, "bulk_modulus_bounds_GPa": [67.4, 69.4], "shear_modulus_bounds_GPa": [30.7, 36.8], "universal_anisotropy_index": 1.0, "bulk_over_shear_modulus": 2.03, "young_moduli_along_x_y_z_GPa": [129, 129, 84.2], "linear_compressibilities_along_x_y_z_per_TPa": [3.96, 3.96, 6.92], "longitudinal_sound_speed_km_per_s": 3.91, "transverse_sound_speed_km_per_s": 2.14, "mean_sound_speed_km_per_s": 2.38, "debye_temperature_K": 247, "minimum_lattice_thermal_conductivity_W_per_m_K": 0.55}, "structure": {"cell": {"a": 4.194, "c": 13.407}, "sites": [["La", "2a", 0, 0, 0], ["Ac", "2a", 0, 0, 0.3165], ["O", "4b", 0, 0.5, 0.4134], ["Te", "2a", 0, 0, 0.6572]], "relaxed_in": "r²SCAN", "starting_structure": "a calculated one from the Alexandria database"}, "ground_state": {"method": "r²SCAN", "program": "dft", "energy_above_hull_meV_per_atom": 6, "magnetic_order": "none"}, "run_times": {"this_property": ["r²SCAN relaxation in a fixed cell for the elastic constants, 5 runs (5 atoms, 147 k-points): from 12 s (3 steps) to 43 s (6 steps) on 4 vCPUs (AMD EPYC), summing to 2.3 min."]}}